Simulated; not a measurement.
{"material": "amorphous Nb₂₆Pb₁₆Te₅₈ oxide", "family": "optical oxide films and glasses", "design": {"base": "Te", "second": "Nb", "second_percent": 26, "third": "Pb", "third_percent": 16, "fourth": null, "fourth_percent": 0}, "nominal_atomic_percent": {"Nb": 8.75, "O": 66.33, "Pb": 5.39, "Te": 19.53}, "method": "One cell of this glass, which learned potentials quenched from the melt and DFT then relaxed. One cell's values scatter about the glass's. Springs kept the hot anions from pairing. So fast a quench leaves more disorder than a real glass has, and the composition may really crystallise or unmix. VASP then calculated the cells in r²SCAN+rVV10 at one k-point, without spin. A cell counts as relaxed if no force is over 0.15 eV/Å. A learned potential proposes how the ions follow a strain or a field, and directions in which it slides are pinned. That can leave one cell's modulus a fifth too high. The moduli are Voigt's averages, an upper bound. Neighbours are counted within 1.32 times the cation's usual distance to its three nearest anions, and their means are over the cations. The mean bond length averages each kind of bond's median. The formation energy is from the elements' crystals and molecules, whose runs had their own cutoff and k-meshes, with no correction. The electrons' responses are plain r²SCAN's. The spectrum is of independent electrons on a finer mesh, with the empty bands raised by HSE06's shift. Tauc's line is fitted where α is 30,000 to 200,000 per cm, and no gap is given where it ends well below the cells' lowest transitions. The index is at 633 nm, from ε∞ in a finite field, with that spectrum's dispersion.", "check_against_measurements": {"summary": "Against measurements on dense films and bulk glasses of oxides and oxynitrides, this method's mean error, and its root-mean-square error in a change, were: density 1% low and 5% (45 cases); Young's modulus 18% low and 21% (29 cases); index 1% high and 3% (34 cases); dielectric constant κ 3% low and 37% (76 cases); Tauc gap 13% low and 23% (31 cases, and 1 with no value). Over amorphous materials of all sorts, they were 1% high and 2% for 50 bond lengths, and 1% high and 13% for 53 coordination numbers. No formation energy or thermal conductivity was compared.", "properties": {"density": {"bar": "met", "least_change_taken_as_resolved": "12%"}, "Young's modulus": {"bar": "missed, with an error in a change of 21% (23% among films), against a bar of 11% and 64% for predicting no change", "least_change_taken_as_resolved": "26%"}, "refractive index": {"bar": "missed, with an error in a change of 4.1% among films, against a bar of 3.5% and 19% for predicting no change", "least_change_taken_as_resolved": "7%"}, "dielectric constant κ": {"bar": "missed, with an error in a change of 37% (45% among films), against a bar of 15% and 90% for predicting no change", "least_change_taken_as_resolved": "57%"}, "Tauc gap": {"bar": "missed, with an error in a change of 23%, against a bar of 9% and 39% for predicting no change", "least_change_taken_as_resolved": "26%"}, "mean bond length": {"bar": "missed, with an error in a change of 2.7% among films, against a bar of 2% and 22% for predicting no change", "least_change_taken_as_resolved": "4%"}, "mean coordination number": {"bar": "missed, with an error in a change of 13% (15% among films), against a bar of 10% and 69% for predicting no change", "least_change_taken_as_resolved": "17%"}}}, "atoms_in_the_cell": {"Nb": 8, "O": 64, "Pb": 6, "Te": 19}, "density_g_per_cm3": 5.602, "youngs_modulus_gpa": 45.079, "mean_coordination": 4.788, "mean_bond_length_angstrom": 2.108, "formation_energy_ev_per_atom": -1.646, "static_dielectric_constant": 20.882, "refractive_index": 2.149, "tauc_gap_ev": 3.736, "bulk_modulus_gpa": 30.297, "shear_modulus_gpa": 18.003, "electronic_dielectric_constant": 4.361, "hse06_gap_between_levels_at_gamma_ev": 3.768, "failures": [], "structure_from_the_learned_potential": {"cubic_cell_side_angstrom": 11.618, "positions_angstrom": {"Nb": [[9.112, 7.962, 8.106], [2.515, 6.383, 4.047], [8.877, 3.901, 2.113], [11.589, 7.561, 10.326], [8.165, 5.261, 5.685], [6.473, 8.703, 10.724], [5.693, 3.269, 0.377], [1.624, 10.838, 9.124]], "O": [[5.222, 8.586, 4.033], [8.525, 4.151, 3.864], [4.204, 0.57, 5.466], [10.326, 6.614, 11.617], [7.209, 3.921, 6.454], [5.236, 10.143, 11.592], [10.684, 4.72, 2.24], [0.199, 7.29, 2.794], [5.066, 0.691, 8.063], [2.659, 8.065, 5.265], [6.428, 7.772, 0.652], [8.141, 5.527, 1.277], [6.827, 3.97, 10.535], [5.222, 1.59, 1.224], [6.32, 10.348, 9.391], [0.594, 0.065, 7.982], [8.152, 6.633, 7.057], [1.245, 8.779, 9.158], [3.904, 5.532, 4.751], [0.733, 6.298, 5.225], [3.252, 6.899, 7.884], [7.97, 0.866, 7.764], [2.963, 10.11, 3.411], [0.71, 2.246, 3.455], [6.273, 10.631, 5.891], [10.355, 10.368, 1.204], [3.518, 10.388, 9.43], [3.224, 7.143, 2.58], [5.242, 11.009, 2.632], [0.686, 10.85, 10.856], [0.993, 6.078, 9.653], [8.034, 10.103, 2.793], [4.884, 4.52, 1.325], [6.826, 6.058, 4.734], [2.867, 11.032, 0.894], [9.798, 2.056, 2.067], [6.697, 1.324, 3.817], [1.051, 3.417, 6.099], [8.033, 9.82, 11.53], [7.334, 1.267, 10.244], [1.712, 3.216, 11.442], [0.508, 0.586, 1.581], [7.724, 7.813, 9.563], [2.328, 9.879, 7.206], [5.52, 8.25, 6.877], [0.034, 3.476, 9.016], [10.022, 0.76, 9.585], [10.671, 7.699, 6.844], [5.033, 7.782, 9.737], [4.006, 3.083, 6.63], [10.125, 6.024, 9.022], [1.635, 4.938, 2.96], [8.596, 9.512, 7.42], [3.23, 2.67, 4.108], [8.902, 3.361, 8.852], [0.829, 8.233, 0.145], [10.282, 2.16, 4.865], [10.268, 8.652, 9.567], [7.328, 2.965, 1.464], [9.613, 3.897, 11.58], [4.368, 2.873, 10.575], [9.534, 6.58, 4.521], [10.139, 4.44, 6.356], [2.404, 1.129, 9.665]], "Pb": [[5.602, 6.575, 2.571], [2.578, 2.03, 1.962], [5.353, 3.702, 4.704], [10.4, 1.887, 7.542], [7.263, 8.702, 5.242], [11.034, 2.103, 11.198]], "Te": [[7.168, 2.805, 8.91], [11.597, 5.151, 8.157], [8.407, 11.428, 9.325], [2.604, 3.003, 9.821], [8.906, 9.151, 1.459], [0.49, 5.808, 1.66], [2.76, 1.972, 5.789], [5.94, 0.76, 6.313], [11.324, 3.866, 4.858], [4.113, 9.808, 1.655], [11.008, 7.618, 4.878], [6.706, 0.588, 2.149], [3.926, 9.593, 4.989], [5.172, 6.903, 8.063], [4.91, 11.545, 9.906], [0.802, 10.324, 1.072], [10.872, 1.058, 3.278], [8.812, 5.503, 11.037], [1.805, 8.099, 7.336]]}}, "structure_relaxed_by_dft": {"cubic_cell_side_angstrom": 11.723, "positions_angstrom": {"Nb": [[9.175, 8.016, 8.185], [2.526, 6.463, 4.139], [8.972, 3.939, 2.123], [11.677, 7.615, 10.391], [8.228, 5.34, 5.727], [6.567, 8.76, 10.843], [5.786, 3.301, 0.381], [1.669, 10.939, 9.19]], "O": [[5.279, 8.66, 4.12], [8.634, 4.199, 3.874], [4.195, 0.577, 5.614], [10.416, 6.633, 11.672], [7.255, 3.995, 6.479], [5.226, 10.147, 11.661], [10.77, 4.784, 2.249], [0.068, 7.38, 2.817], [5.156, 0.645, 8.17], [2.682, 8.177, 5.325], [6.496, 7.809, 0.65], [8.226, 5.563, 1.258], [6.891, 3.943, 10.618], [5.296, 1.576, 1.203], [6.405, 10.424, 9.504], [0.617, 0.133, 8.121], [8.201, 6.692, 7.127], [1.251, 8.852, 9.23], [3.92, 5.596, 4.829], [0.725, 6.427, 5.271], [3.307, 7.109, 7.97], [8.04, 0.878, 7.88], [3.071, 10.223, 3.47], [0.721, 2.264, 3.42], [6.348, 10.786, 5.907], [10.467, 10.464, 1.122], [3.579, 10.449, 9.463], [3.213, 7.241, 2.667], [5.37, 11.062, 2.586], [0.742, 10.944, 10.934], [0.99, 6.135, 9.662], [8.263, 10.093, 2.842], [4.993, 4.575, 1.31], [6.908, 6.092, 4.718], [2.916, 11.13, 0.942], [9.907, 2.11, 2.079], [6.575, 1.419, 3.849], [0.993, 3.431, 6.135], [8.077, 9.907, 11.687], [7.445, 1.281, 10.348], [1.742, 3.114, 11.531], [0.507, 0.571, 1.559], [7.847, 7.889, 9.682], [2.276, 10.004, 7.279], [5.601, 8.38, 6.958], [0.005, 3.531, 9.089], [10.099, 0.779, 9.674], [10.746, 7.779, 6.901], [5.157, 7.835, 9.796], [3.955, 3.099, 6.699], [10.229, 6.085, 9.07], [1.593, 5.062, 3.051], [8.647, 9.559, 7.489], [3.268, 2.664, 4.14], [8.971, 3.386, 8.92], [0.736, 8.335, 0.12], [10.398, 2.163, 4.868], [10.376, 8.708, 9.634], [7.397, 2.974, 1.497], [9.692, 3.928, 11.682], [4.404, 2.863, 10.729], [9.634, 6.616, 4.629], [10.183, 4.429, 6.372], [2.525, 1.082, 9.742]], "Pb": [[5.621, 6.654, 2.611], [2.611, 1.955, 1.962], [5.394, 3.754, 4.787], [10.508, 1.926, 7.627], [7.347, 8.853, 5.293], [11.122, 2.126, 11.291]], "Te": [[7.256, 2.789, 9.004], [11.693, 5.195, 8.23], [8.49, 11.551, 9.429], [2.678, 2.945, 9.937], [9.051, 9.209, 1.44], [0.463, 5.899, 1.741], [2.759, 1.988, 5.804], [5.941, 0.77, 6.405], [11.375, 3.898, 4.91], [4.163, 9.909, 1.662], [11.071, 7.706, 4.958], [6.729, 0.677, 2.195], [3.975, 9.66, 5.045], [5.217, 7.016, 8.102], [4.965, 11.574, 9.998], [0.772, 10.43, 1.039], [10.987, 1.103, 3.272], [8.904, 5.538, 11.139], [1.806, 8.212, 7.426]]}}, "run_times": ["melt and quench on the learned potential PET-MAD-S 1.6 (with VASP's single points, to correct its pressure), 6 runs (97 to 102 atoms): 5,488 to 9,330 s each on 4 vCPUs (AMD EPYC).", "r²SCAN+rVV10 relaxation in VASP, 6 runs (97 to 102 atoms): 845 to 2,644 s each on 16 vCPUs (AMD EPYC, Intel Xeon).", "r²SCAN response to a field in VASP, 4 runs (97 to 102 atoms): 2,818 to 3,556 s each on 16 vCPUs (AMD EPYC).", "r²SCAN response to a field in VASP (again, by damped steps, as the Born charges had missed their sum rule) (97 atoms): 5,662 s on 16 vCPUs (AMD EPYC).", "r²SCAN+rVV10 force constants in VASP, 4 runs (97 to 102 atoms): 665 to 1,228 s each on 16 vCPUs (AMD EPYC).", "r²SCAN+rVV10 elastic constants in VASP, 6 runs (97 to 102 atoms): 1,064 to 1,359 s each on 16 vCPUs (AMD EPYC, Intel Xeon).", "HSE06 levels in VASP, 4 runs (97 to 102 atoms): 251 to 324 s each on 16 vCPUs (AMD EPYC).", "r²SCAN optical spectrum in VASP, 4 runs (97 to 102 atoms): 800 to 1,878 s each on 16 vCPUs (AMD EPYC, Intel Xeon)."]}